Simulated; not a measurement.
{"material": "amorphous Sn₀.₈Hf₀.₂O₁.₂₂N₀.₅₂ on GaN", "family": "amorphous insulators on GaN and silicon carbide", "design": {"channel": "GaN", "host": "Sn", "guest": "Hf", "share": 0.2, "nitrogen": 0.3}, "what": "one periodic stack of amorphous Sn₀.₈Hf₀.₂O₁.₂₂N₀.₅₂ and GaN(0001), with two interfaces", "formula": "Ga120Hf9Sn36H18N146O60", "method": "Quenched from the melt with the learned potential PET-MAD, and partly relaxed in r²SCAN with the channel's inner planes held. The barriers use this stack's line-up, HSE06 edges for the channel, and dielectric-dependent PBE0 edges for the vibrating glass. The channel is two mirrored halves, whose backs are capped with hydrogen and face each other across a gap.", "check_against_measurements": {"summary": "Barriers for holes were compared with 18 photoemission values from three groups, mostly of simple oxides on GaN. A change of insulator within one group's values was 0.63 eV off, against 1.03 eV for predicting no change, but among the metal oxides alone it was hardly better than predicting no change. Barriers for electrons failed the same check (1.6 eV off, no better than no change), and oxynitrides, the interface's own dipole and the other properties are unchecked.", "properties": {"barrier for holes": {"bar": "missed, with an error in a change of 0.63 eV, where 0.5 was allowed and predicting no change gives 1.03", "least_change_taken_as_resolved": "0.65 eV"}}, "failed": {"barrier for electrons": "an error in a change of 1.63 eV, against a bar of 0.50 and 1.60 for predicting no change"}}, "caveats": ["By our own rule, a cell is partly crystallised if its cations' strongest Bragg peak is over half a perfect crystal's. Glassy ones have 0.15 to 0.4 of it, and some lie between.", "The hybrid's gaps of these glasses can miss those of real films by about 2 eV either way. Silica's is 9.9 eV against a measured 8.9 (Afanas'ev and Stesmans, 2000), and MgO's barriers on GaN are 2.3 eV for holes and 0.1 for electrons, against a measured 1.2 and 2.8 (Supardan and colleagues, 2019)."], "caution": "Some of these results are doubtful; see the notes after them.", "quench_ps": 13.8, "partly_crystallised": false, "strongest_bragg_peak_of_the_cations": 0.442, "barriers_ev": {"electrons": -0.666, "holes": -0.05}, "r2scan_gap_at_one_k_point_ev": 0.393, "largest_force_left_ev_angstrom": 0.055, "structure_from_learned_potential": {"lattice_angstrom": [[9.567, 5.524, 0.0], [-9.567, 5.524, 0.0], [0.0, 0.0, 48.088]], "sites_fractional": [["Ga", 0.0012, 0.4993, 0.583], ["Ga", 0.1646, 0.8309, 0.5837], ["Ga", 0.9996, 0.9969, 0.5841], ["Ga", 0.1678, 0.3294, 0.5843], ["Ga", 0.3308, 0.6622, 0.5848], ["Ga", 0.3305, 0.1621, 0.5812], ["Ga", 0.4996, 0.4999, 0.5828], ["Ga", 0.6636, 0.8283, 0.5863], ["Ga", 0.4955, 0.9919, 0.5832], ["Ga", 0.6664, 0.3273, 0.5808], ["Ga", 0.8335, 0.6658, 0.5825], ["Ga", 0.8315, 0.1611, 0.5814], ["N", 0.1676, 0.665, 0.5703], ["N", 0.3333, 0.9964, 0.5695], ["N", 0.1649, 0.1642, 0.5693], ["N", 0.3325, 0.4985, 0.5705], ["N", 0.4977, 0.8264, 0.5709], ["N", 0.4997, 0.3325, 0.5699], ["N", 0.6644, 0.6654, 0.57], ["N", 0.8296, 0.9926, 0.5709], ["N", 0.6631, 0.1586, 0.5692], ["N", 0.8334, 0.4966, 0.5701], ["N", 0.9997, 0.8315, 0.5694], ["N", 0.9994, 0.3304, 0.5702], ["Ga", 0.1674, 0.667, 0.5297], ["Ga", 0.3333, 0.9991, 0.5292], ["Ga", 0.1658, 0.1664, 0.5293], ["Ga", 0.333, 0.5, 0.5298], ["Ga", 0.5, 0.8319, 0.5301], ["Ga", 0.4997, 0.3336, 0.5292], ["Ga", 0.6663, 0.6672, 0.5297], ["Ga", 0.8326, 0.9978, 0.53], ["Ga", 0.6659, 0.165, 0.5289], ["Ga", 0.834, 0.5002, 0.5293], ["Ga", 0.0004, 0.8337, 0.5295], ["Ga", 0.0005, 0.3333, 0.5296], ["N", 0.0, 0.5, 0.5161], ["N", 0.1667, 0.8333, 0.5161], ["N", 0.0, 0.0, 0.5161], ["N", 0.1667, 0.3333, 0.5161], ["N", 0.3333, 0.6667, 0.5161], ["N", 0.3333, 0.1667, 0.5161], ["N", 0.5, 0.5, 0.5161], ["N", 0.6667, 0.8333, 0.5161], ["N", 0.5, 0.0, 0.5161], ["N", 0.6667, 0.3333, 0.5161], ["N", 0.8333, 0.6667, 0.5161], ["N", 0.8333, 0.1667, 0.5161], ["Ga", 0.0, 0.5, 0.4754], ["Ga", 0.1667, 0.8333, 0.4754], ["Ga", 0.0, 0.0, 0.4754], ["Ga", 0.1667, 0.3333, 0.4754], ["Ga", 0.3333, 0.6667, 0.4754], ["Ga", 0.3333, 0.1667, 0.4754], ["Ga", 0.5, 0.5, 0.4754], ["Ga", 0.6667, 0.8333, 0.4754], ["Ga", 0.5, 0.0, 0.4754], ["Ga", 0.6667, 0.3333, 0.4754], ["Ga", 0.8333, 0.6667, 0.4754], ["Ga", 0.8333, 0.1667, 0.4754], ["N", 0.1667, 0.6667, 0.4621], ["N", 0.3333, 1.0, 0.4621], ["N", 0.1667, 0.1667, 0.4621], ["N", 0.3333, 0.5, 0.4621], ["N", 0.5, 0.8333, 0.4621], ["N", 0.5, 0.3333, 0.4621], ["N", 0.6667, 0.6667, 0.4621], ["N", 0.8333, 1.0, 0.4621], ["N", 0.6667, 0.1667, 0.4621], ["N", 0.8333, 0.5, 0.4621], ["N", 0.0, 0.8333, 0.4621], ["N", 1.0, 0.3333, 0.4621], ["Ga", 0.1667, 0.6667, 0.4214], ["Ga", 0.3333, 1.0, 0.4214], ["Ga", 0.1667, 0.1667, 0.4214], ["Ga", 0.3333, 0.5, 0.4214], ["Ga", 0.5, 0.8333, 0.4214], ["Ga", 0.5, 0.3333, 0.4214], ["Ga", 0.6667, 0.6667, 0.4214], ["Ga", 0.8333, 1.0, 0.4214], ["Ga", 0.6667, 0.1667, 0.4214], ["Ga", 0.8333, 0.5, 0.4214], ["Ga", 0.0, 0.8333, 0.4214], ["Ga", 1.0, 0.3333, 0.4214], ["N", 0.0, 0.5, 0.4081], ["N", 0.1667, 0.8333, 0.4081], ["N", 0.0, 0.0, 0.4081], ["N", 0.1667, 0.3333, 0.4081], ["N", 0.3333, 0.6667, 0.4081], ["N", 0.3333, 0.1667, 0.4081], ["N", 0.5, 0.5, 0.4081], ["N", 0.6667, 0.8333, 0.4081], ["N", 0.5, 0.0, 0.4081], ["N", 0.6667, 0.3333, 0.4081], ["N", 0.8333, 0.6667, 0.4081], ["N", 0.8333, 0.1667, 0.4081], ["Ga", 0.0, 0.5, 0.3674], ["Ga", 0.1667, 0.8333, 0.3674], ["Ga", 0.0, 0.0, 0.3674], ["Ga", 0.1667, 0.3333, 0.3674], ["Ga", 0.3333, 0.6667, 0.3674], ["Ga", 0.3333, 0.1667, 0.3674], ["Ga", 0.5, 0.5, 0.3674], ["Ga", 0.6667, 0.8333, 0.3674], ["Ga", 0.5, 0.0, 0.3674], ["Ga", 0.6667, 0.3333, 0.3674], ["Ga", 0.8333, 0.6667, 0.3674], ["Ga", 0.8333, 0.1667, 0.3674], ["N", 0.1667, 0.6667, 0.3541], ["N", 0.3333, 1.0, 0.3541], ["N", 0.1667, 0.1667, 0.3541], ["N", 0.3333, 0.5, 0.3541], ["N", 0.5, 0.8333, 0.3541], ["N", 0.5, 0.3333, 0.3541], ["N", 0.6667, 0.6667, 0.3541], ["N", 0.8333, 1.0, 0.3541], ["N", 0.6667, 0.1667, 0.3541], ["N", 0.8333, 0.5, 0.3541], ["N", 0.0, 0.8333, 0.3541], ["N", 1.0, 0.3333, 0.3541], ["H", 0.3333, 1.0, 0.3329], ["H", 0.1667, 0.1667, 0.3329], ["H", 0.3333, 0.5, 0.3329], ["H", 0.5, 0.8333, 0.3329], ["H", 0.6667, 0.6667, 0.3329], ["H", 0.6667, 0.1667, 0.3329], ["H", 0.8333, 0.5, 0.3329], ["H", 0.0, 0.8333, 0.3329], ["H", 1.0, 0.3333, 0.3329], ["Ga", 0.9997, 0.4991, 0.9992], ["Ga", 0.165, 0.8301, 0.9985], ["Ga", 0.9966, 0.9965, 0.9984], ["Ga", 0.1636, 0.3289, 0.0005], ["Ga", 0.3277, 0.6591, 0.0007], ["Ga", 0.33, 0.1608, 0.9989], ["Ga", 0.4982, 0.4968, 0.0007], ["Ga", 0.6657, 0.8316, 0.001], ["Ga", 0.4972, 0.001, 0.0007], ["Ga", 0.6642, 0.3309, 0.0006], ["Ga", 0.8326, 0.6663, 0.0], ["Ga", 0.8324, 0.1659, 0.0001], ["N", 0.1635, 0.6633, 0.0133], ["N", 0.3293, 0.9965, 0.0138], ["N", 0.1634, 0.1619, 0.013], ["N", 0.3311, 0.4946, 0.0136], ["N", 0.4973, 0.8304, 0.0132], ["N", 0.4978, 0.3291, 0.0133], ["N", 0.6649, 0.6641, 0.0133], ["N", 0.8318, 0.9995, 0.013], ["N", 0.6676, 0.1673, 0.0135], ["N", 0.8314, 0.4983, 0.0126], ["N", 0.997, 0.8316, 0.0132], ["N", 0.9989, 0.3331, 0.0132], ["Ga", 0.1661, 0.6668, 0.0538], ["Ga", 0.3323, 0.9995, 0.0538], ["Ga", 0.1663, 0.1655, 0.0535], ["Ga", 0.333, 0.4992, 0.0541], ["Ga", 0.4997, 0.8331, 0.0538], ["Ga", 0.4993, 0.3321, 0.0539], ["Ga", 0.6668, 0.6663, 0.054], ["Ga", 0.834, 0.0002, 0.0538], ["Ga", 0.667, 0.1668, 0.0541], ["Ga", 0.8334, 0.5, 0.0537], ["Ga", 0.0001, 0.8336, 0.0535], ["Ga", 0.0002, 0.3338, 0.0539], ["N", 0.0, 0.5, 0.0673], ["N", 0.1667, 0.8333, 0.0673], ["N", 0.0, 0.0, 0.0673], ["N", 0.1667, 0.3333, 0.0673], ["N", 0.3333, 0.6667, 0.0673], ["N", 0.3333, 0.1667, 0.0673], ["N", 0.5, 0.5, 0.0673], ["N", 0.6667, 0.8333, 0.0673], ["N", 0.5, 0.0, 0.0673], ["N", 0.6667, 0.3333, 0.0673], ["N", 0.8333, 0.6667, 0.0673], ["N", 0.8333, 0.1667, 0.0673], ["Ga", 0.0, 0.5, 0.108], ["Ga", 0.1667, 0.8333, 0.108], ["Ga", 0.0, 0.0, 0.108], ["Ga", 0.1667, 0.3333, 0.108], ["Ga", 0.3333, 0.6667, 0.108], ["Ga", 0.3333, 0.1667, 0.108], ["Ga", 0.5, 0.5, 0.108], ["Ga", 0.6667, 0.8333, 0.108], ["Ga", 0.5, 0.0, 0.108], ["Ga", 0.6667, 0.3333, 0.108], ["Ga", 0.8333, 0.6667, 0.108], ["Ga", 0.8333, 0.1667, 0.108], ["N", 0.1667, 0.6667, 0.1213], ["N", 0.3333, 1.0, 0.1213], ["N", 0.1667, 0.1667, 0.1213], ["N", 0.3333, 0.5, 0.1213], ["N", 0.5, 0.8333, 0.1213], ["N", 0.5, 0.3333, 0.1213], ["N", 0.6667, 0.6667, 0.1213], ["N", 0.8333, 1.0, 0.1213], ["N", 0.6667, 0.1667, 0.1213], ["N", 0.8333, 0.5, 0.1213], ["N", 0.0, 0.8333, 0.1213], ["N", 1.0, 0.3333, 0.1213], ["Ga", 0.1667, 0.6667, 0.162], ["Ga", 0.3333, 1.0, 0.162], ["Ga", 0.1667, 0.1667, 0.162], ["Ga", 0.3333, 0.5, 0.162], ["Ga", 0.5, 0.8333, 0.162], ["Ga", 0.5, 0.3333, 0.162], ["Ga", 0.6667, 0.6667, 0.162], ["Ga", 0.8333, 1.0, 0.162], ["Ga", 0.6667, 0.1667, 0.162], ["Ga", 0.8333, 0.5, 0.162], ["Ga", 0.0, 0.8333, 0.162], ["Ga", 1.0, 0.3333, 0.162], ["N", 0.0, 0.5, 0.1753], ["N", 0.1667, 0.8333, 0.1753], ["N", 0.0, 0.0, 0.1753], ["N", 0.1667, 0.3333, 0.1753], ["N", 0.3333, 0.6667, 0.1753], ["N", 0.3333, 0.1667, 0.1753], ["N", 0.5, 0.5, 0.1753], ["N", 0.6667, 0.8333, 0.1753], ["N", 0.5, 0.0, 0.1753], ["N", 0.6667, 0.3333, 0.1753], ["N", 0.8333, 0.6667, 0.1753], ["N", 0.8333, 0.1667, 0.1753], ["Ga", 0.0, 0.5, 0.216], ["Ga", 0.1667, 0.8333, 0.216], ["Ga", 0.0, 0.0, 0.216], ["Ga", 0.1667, 0.3333, 0.216], ["Ga", 0.3333, 0.6667, 0.216], ["Ga", 0.3333, 0.1667, 0.216], ["Ga", 0.5, 0.5, 0.216], ["Ga", 0.6667, 0.8333, 0.216], ["Ga", 0.5, 0.0, 0.216], ["Ga", 0.6667, 0.3333, 0.216], ["Ga", 0.8333, 0.6667, 0.216], ["Ga", 0.8333, 0.1667, 0.216], ["N", 0.1667, 0.6667, 0.2293], ["N", 0.3333, 1.0, 0.2293], ["N", 0.1667, 0.1667, 0.2293], ["N", 0.3333, 0.5, 0.2293], ["N", 0.5, 0.8333, 0.2293], ["N", 0.5, 0.3333, 0.2293], ["N", 0.6667, 0.6667, 0.2293], ["N", 0.8333, 1.0, 0.2293], ["N", 0.6667, 0.1667, 0.2293], ["N", 0.8333, 0.5, 0.2293], ["N", 0.0, 0.8333, 0.2293], ["N", 1.0, 0.3333, 0.2293], ["H", 0.3333, 1.0, 0.2506], ["H", 0.1667, 0.1667, 0.2506], ["H", 0.3333, 0.5, 0.2506], ["H", 0.5, 0.8333, 0.2506], ["H", 0.6667, 0.6667, 0.2506], ["H", 0.6667, 0.1667, 0.2506], ["H", 0.8333, 0.5, 0.2506], ["H", 0.0, 0.8333, 0.2506], ["H", 1.0, 0.3333, 0.2506], ["N", 0.1505, 0.28, 0.8381], ["O", 0.5132, 0.0122, 0.8657], ["Sn", 0.6618, 0.5005, 0.9356], ["Sn", 0.162, 0.0007, 0.6407], ["O", 0.3275, 0.0073, 0.9123], ["O", 0.8488, 0.7906, 0.6768], ["O", 0.0449, 0.8719, 0.7363], ["O", 0.6682, 0.4811, 0.6632], ["Sn", 0.3216, 0.8645, 0.8869], ["O", 0.6182, 0.6148, 0.7406], ["O", 0.4803, 0.845, 0.9077], ["O", 0.5749, 0.7886, 0.7722], ["Sn", 0.3251, 0.3825, 0.749], ["O", 0.1612, 0.3219, 0.9616], ["Sn", 0.5051, 0.667, 0.7142], ["O", 0.0129, 0.6103, 0.8019], ["O", 0.6162, 0.0012, 0.6721], ["O", 0.6729, 0.1694, 0.9126], ["O", 0.1171, 0.2865, 0.7602], ["O", 0.9886, 0.8256, 0.9156], ["O", 0.6638, 0.328, 0.9594], ["O", 0.3089, 0.1321, 0.8649], ["O", 0.1425, 0.4429, 0.6712], ["N", 0.3092, 0.5411, 0.7284], ["O", 0.3327, 0.6506, 0.9624], ["Sn", 0.1392, 0.6276, 0.8343], ["N", 0.3052, 0.626, 0.8159], ["Sn", 0.816, 0.8296, 0.9354], ["O", 0.1152, 0.9386, 0.792], ["O", 0.3427, 0.3043, 0.6668], ["O", 0.8534, 0.1896, 0.961], ["Sn", 0.5249, 0.6177, 0.884], ["O", 0.9846, 0.3218, 0.9138], ["N", 0.6737, 0.6592, 0.9125], ["N", 0.4297, 0.0619, 0.7264], ["O", 0.0086, 0.0057, 0.6218], ["N", 0.4435, 0.3488, 0.72], ["O", 0.5252, 0.8621, 0.7207], ["Sn", 0.8163, 0.4555, 0.683], ["Sn", 0.0191, 0.6713, 0.9352], ["N", 0.1783, 0.9852, 0.6826], ["Hf", 0.206, 0.0173, 0.834], ["N", 0.772, 0.2982, 0.825], ["O", 0.512, 0.9745, 0.6219], ["Hf", 0.4907, 0.1482, 0.9362], ["O", 0.8227, 0.0007, 0.9142], ["Sn", 0.0785, 0.1058, 0.7836], ["N", 0.6288, 0.8159, 0.8654], ["Sn", 0.8167, 0.8958, 0.8477], ["O", 0.0061, 0.9367, 0.8474], ["Sn", 0.9974, 0.7863, 0.6993], ["Sn", 0.4134, 0.7911, 0.7912], ["O", 0.8152, 0.6649, 0.6195], ["Sn", 0.3698, 0.0694, 0.7693], ["O", 0.9846, 0.4976, 0.9601], ["Hf", 0.1415, 0.5395, 0.708], ["O", 0.7295, 0.1167, 0.7538], ["O", 0.6395, 0.2901, 0.6188], ["Sn", 0.6541, 0.1457, 0.6427], ["Sn", 0.155, 0.6863, 0.6464], ["O", 0.4383, 0.4875, 0.7842], ["O", 0.8382, 0.1176, 0.7044], ["Sn", 0.5752, 0.1299, 0.83], ["N", 0.1487, 0.8318, 0.9602], ["Sn", 0.7416, 0.9889, 0.7835], ["Sn", 0.1511, 0.496, 0.8981], ["Sn", 0.2761, 0.286, 0.8772], ["O", 0.4919, 0.4891, 0.6225], ["Hf", 0.4982, 0.3212, 0.6418], ["N", 0.1675, 0.1784, 0.9131], ["O", 0.8293, 0.3028, 0.6627], ["Sn", 0.4811, 0.8279, 0.9496], ["Sn", 0.3551, 0.1607, 0.6983], ["N", 0.3094, 0.7546, 0.6793], ["Hf", 0.788, 0.4706, 0.8012], ["O", 0.5024, 0.1764, 0.6672], ["O", 0.8439, 0.651, 0.773], ["N", 0.1991, 0.2058, 0.8184], ["N", 0.1683, 0.3358, 0.6231], ["O", 0.8361, 0.4979, 0.9181], ["Sn", 0.6443, 0.4334, 0.7334], ["N", 0.0524, 0.4589, 0.859], ["O", 0.0186, 0.5073, 0.6221], ["Sn", 0.3285, 0.3364, 0.94], ["O", 0.3322, 0.1592, 0.6197], ["O", 0.8196, 0.5751, 0.7152], ["Sn", 0.4879, 0.8133, 0.6518], ["N", 0.4017, 0.0991, 0.8105], ["N", 0.0146, 0.6212, 0.6786], ["N", 0.3315, 0.1605, 0.9593], ["O", 0.6411, 0.8031, 0.6254], ["O", 0.2233, 0.83, 0.848], ["O", 0.6782, 0.5489, 0.8152], ["Sn", 0.9969, 0.1652, 0.9366], ["Hf", 0.7089, 0.6812, 0.649], ["Sn", 0.9979, 0.3286, 0.6399], ["O", 0.9143, 0.1395, 0.8037], ["O", 0.2623, 0.1691, 0.7604], ["N", 0.9831, 0.9942, 0.9584], ["O", 0.9801, 0.3922, 0.7259], ["Hf", 0.1567, 0.9904, 0.9372], ["O", 0.496, 0.3331, 0.9167], ["Hf", 0.6499, 0.0874, 0.7123], ["O", 0.7724, 0.8446, 0.8063], ["Sn", 0.9418, 0.2673, 0.8378], ["O", 0.9079, 0.019, 0.7576], ["N", 0.2978, 0.8504, 0.7673], ["Sn", 0.9356, 0.2049, 0.739], ["Sn", 0.8317, 0.3292, 0.937], ["N", 0.3246, 0.4736, 0.9046], ["O", 0.5798, 0.9725, 0.8071], ["O", 0.8268, 0.169, 0.6202], ["N", 0.4458, 0.4552, 0.8552], ["Sn", 0.337, 0.4534, 0.8216], ["O", 0.6901, 0.2957, 0.7101], ["O", 0.8193, 0.6617, 0.9604], ["Sn", 0.06, 0.762, 0.7678], ["O", 0.8228, 0.086, 0.8584], ["O", 0.3256, 0.661, 0.6256], ["Hf", 0.6665, 0.6585, 0.7835], ["O", 0.1286, 0.6917, 0.7299], ["Sn", 0.3225, 0.4678, 0.6504], ["Sn", 0.3286, 0.8481, 0.7198], ["N", 0.5051, 0.6432, 0.6708], ["O", 0.4994, 0.4824, 0.9619], ["N", 0.5067, 0.0098, 0.9617], ["O", 0.6574, 0.827, 0.9615], ["N", 0.1723, 0.8401, 0.6224], ["N", 0.1631, 0.6818, 0.904], ["Sn", 0.6699, 0.0015, 0.8898], ["O", 0.6628, 0.3664, 0.7701]]}, "structure_after_r2scan": {"lattice_angstrom": [[9.567, 5.524, 0.0], [-9.567, 5.524, 0.0], [0.0, 0.0, 48.088]], "sites_fractional": [["Ga", 0.004, 0.5031, 0.583], ["Ga", 0.1672, 0.8346, 0.5839], ["Ga", 0.0018, 0.9998, 0.5843], ["Ga", 0.1703, 0.3324, 0.5846], ["Ga", 0.3334, 0.6656, 0.5846], ["Ga", 0.3336, 0.1659, 0.5814], ["Ga", 0.5024, 0.5037, 0.5825], ["Ga", 0.6664, 0.8319, 0.586], ["Ga", 0.4984, 0.9954, 0.5832], ["Ga", 0.6691, 0.3309, 0.5806], ["Ga", 0.8359, 0.669, 0.5826], ["Ga", 0.8343, 0.1646, 0.5816], ["N", 0.1703, 0.6686, 0.5704], ["N", 0.3362, 0.0001, 0.5696], ["N", 0.1675, 0.1671, 0.5695], ["N", 0.3347, 0.5016, 0.5705], ["N", 0.5001, 0.8297, 0.5709], ["N", 0.5022, 0.3358, 0.5698], ["N", 0.6672, 0.6689, 0.57], ["N", 0.8323, 0.9963, 0.571], ["N", 0.6657, 0.1618, 0.5693], ["N", 0.836, 0.5, 0.5701], ["N", 0.0022, 0.8347, 0.5695], ["N", 0.0022, 0.3339, 0.5703], ["Ga", 0.1677, 0.6676, 0.5297], ["Ga", 0.3336, 0.9996, 0.5293], ["Ga", 0.166, 0.1667, 0.5294], ["Ga", 0.3331, 0.5003, 0.5298], ["Ga", 0.5003, 0.8324, 0.53], ["Ga", 0.4998, 0.3339, 0.5291], ["Ga", 0.6668, 0.6677, 0.5296], ["Ga", 0.833, 0.9984, 0.53], ["Ga", 0.6662, 0.1652, 0.5289], ["Ga", 0.8344, 0.5008, 0.5293], ["Ga", 0.0007, 0.8341, 0.5295], ["Ga", 0.0009, 0.3338, 0.5296], ["N", 0.0, 0.5, 0.5161], ["N", 0.1667, 0.8333, 0.5161], ["N", 0.0, 0.0, 0.5161], ["N", 0.1667, 0.3333, 0.5161], ["N", 0.3333, 0.6667, 0.5161], ["N", 0.3333, 0.1667, 0.5161], ["N", 0.5, 0.5, 0.5161], ["N", 0.6667, 0.8333, 0.5161], ["N", 0.5, 0.0, 0.5161], ["N", 0.6667, 0.3333, 0.5161], ["N", 0.8333, 0.6667, 0.5161], ["N", 0.8333, 0.1667, 0.5161], ["Ga", 0.0, 0.5, 0.4754], ["Ga", 0.1667, 0.8333, 0.4754], ["Ga", 0.0, 0.0, 0.4754], ["Ga", 0.1667, 0.3333, 0.4754], ["Ga", 0.3333, 0.6667, 0.4754], ["Ga", 0.3333, 0.1667, 0.4754], ["Ga", 0.5, 0.5, 0.4754], ["Ga", 0.6667, 0.8333, 0.4754], ["Ga", 0.5, 0.0, 0.4754], ["Ga", 0.6667, 0.3333, 0.4754], ["Ga", 0.8333, 0.6667, 0.4754], ["Ga", 0.8333, 0.1667, 0.4754], ["N", 0.1667, 0.6667, 0.4621], ["N", 0.3333, 1.0, 0.4621], ["N", 0.1667, 0.1667, 0.4621], ["N", 0.3333, 0.5, 0.4621], ["N", 0.5, 0.8333, 0.4621], ["N", 0.5, 0.3333, 0.4621], ["N", 0.6667, 0.6667, 0.4621], ["N", 0.8333, 1.0, 0.4621], ["N", 0.6667, 0.1667, 0.4621], ["N", 0.8333, 0.5, 0.4621], ["N", 0.0, 0.8333, 0.4621], ["N", 1.0, 0.3333, 0.4621], ["Ga", 0.1667, 0.6667, 0.4214], ["Ga", 0.3333, 1.0, 0.4214], ["Ga", 0.1667, 0.1667, 0.4214], ["Ga", 0.3333, 0.5, 0.4214], ["Ga", 0.5, 0.8333, 0.4214], ["Ga", 0.5, 0.3333, 0.4214], ["Ga", 0.6667, 0.6667, 0.4214], ["Ga", 0.8333, 1.0, 0.4214], ["Ga", 0.6667, 0.1667, 0.4214], ["Ga", 0.8333, 0.5, 0.4214], ["Ga", 0.0, 0.8333, 0.4214], ["Ga", 1.0, 0.3333, 0.4214], ["N", 0.0, 0.5, 0.4081], ["N", 0.1667, 0.8333, 0.4081], ["N", 0.0, 0.0, 0.4081], ["N", 0.1667, 0.3333, 0.4081], ["N", 0.3333, 0.6667, 0.4081], ["N", 0.3333, 0.1667, 0.4081], ["N", 0.5, 0.5, 0.4081], ["N", 0.6667, 0.8333, 0.4081], ["N", 0.5, 0.0, 0.4081], ["N", 0.6667, 0.3333, 0.4081], ["N", 0.8333, 0.6667, 0.4081], ["N", 0.8333, 0.1667, 0.4081], ["Ga", 0.0, 0.5, 0.3674], ["Ga", 0.1667, 0.8333, 0.3674], ["Ga", 0.0, 0.0, 0.3674], ["Ga", 0.1667, 0.3333, 0.3674], ["Ga", 0.3333, 0.6667, 0.3674], ["Ga", 0.3333, 0.1667, 0.3674], ["Ga", 0.5, 0.5, 0.3674], ["Ga", 0.6667, 0.8333, 0.3674], ["Ga", 0.5, 0.0, 0.3674], ["Ga", 0.6667, 0.3333, 0.3674], ["Ga", 0.8333, 0.6667, 0.3674], ["Ga", 0.8333, 0.1667, 0.3674], ["N", 0.1667, 0.6667, 0.3541], ["N", 0.3333, 1.0, 0.3541], ["N", 0.1667, 0.1667, 0.3541], ["N", 0.3333, 0.5, 0.3541], ["N", 0.5, 0.8333, 0.3541], ["N", 0.5, 0.3333, 0.3541], ["N", 0.6667, 0.6667, 0.3541], ["N", 0.8333, 1.0, 0.3541], ["N", 0.6667, 0.1667, 0.3541], ["N", 0.8333, 0.5, 0.3541], ["N", 0.0, 0.8333, 0.3541], ["N", 1.0, 0.3333, 0.3541], ["H", 0.3333, 1.0, 0.3329], ["H", 0.1667, 0.1667, 0.3329], ["H", 0.3333, 0.5, 0.3329], ["H", 0.5, 0.8333, 0.3329], ["H", 0.6667, 0.6667, 0.3329], ["H", 0.6667, 0.1667, 0.3329], ["H", 0.8333, 0.5, 0.3329], ["H", 0.0, 0.8333, 0.3329], ["H", 1.0, 0.3333, 0.3329], ["Ga", 0.0008, 0.5021, 0.9997], ["Ga", 0.1662, 0.8338, 0.9989], ["Ga", 0.998, 0.9999, 0.9984], ["Ga", 0.1651, 0.3322, 0.0008], ["Ga", 0.3298, 0.663, 0.0009], ["Ga", 0.3312, 0.1638, 0.9989], ["Ga", 0.4992, 0.4995, 0.001], ["Ga", 0.6667, 0.8345, 0.0011], ["Ga", 0.4981, 0.0036, 0.0009], ["Ga", 0.6655, 0.3339, 0.0007], ["Ga", 0.8335, 0.6691, 0.0003], ["Ga", 0.8337, 0.1691, 0.0002], ["N", 0.165, 0.6664, 0.0134], ["N", 0.3307, 0.9997, 0.014], ["N", 0.1647, 0.1649, 0.0132], ["N", 0.3325, 0.4978, 0.0137], ["N", 0.4989, 0.8337, 0.0134], ["N", 0.4992, 0.332, 0.0134], ["N", 0.6658, 0.6671, 0.0134], ["N", 0.8328, 0.0024, 0.0131], ["N", 0.6688, 0.1701, 0.0136], ["N", 0.8324, 0.5012, 0.0129], ["N", 0.9977, 0.8346, 0.0133], ["N", 0.0002, 0.3359, 0.0134], ["Ga", 0.1663, 0.6671, 0.0538], ["Ga", 0.3324, 0.9999, 0.0539], ["Ga", 0.1664, 0.1658, 0.0535], ["Ga", 0.3331, 0.4996, 0.0542], ["Ga", 0.4998, 0.8335, 0.054], ["Ga", 0.4994, 0.3324, 0.0539], ["Ga", 0.6668, 0.6667, 0.0541], ["Ga", 0.8341, 0.0007, 0.0538], ["Ga", 0.6671, 0.1671, 0.0541], ["Ga", 0.8334, 0.5003, 0.0538], ["Ga", 0.0001, 0.8341, 0.0536], ["Ga", 0.0003, 0.334, 0.0539], ["N", 0.0, 0.5, 0.0673], ["N", 0.1667, 0.8333, 0.0673], ["N", 0.0, 0.0, 0.0673], ["N", 0.1667, 0.3333, 0.0673], ["N", 0.3333, 0.6667, 0.0673], ["N", 0.3333, 0.1667, 0.0673], ["N", 0.5, 0.5, 0.0673], ["N", 0.6667, 0.8333, 0.0673], ["N", 0.5, 0.0, 0.0673], ["N", 0.6667, 0.3333, 0.0673], ["N", 0.8333, 0.6667, 0.0673], ["N", 0.8333, 0.1667, 0.0673], ["Ga", 0.0, 0.5, 0.108], ["Ga", 0.1667, 0.8333, 0.108], ["Ga", 0.0, 0.0, 0.108], ["Ga", 0.1667, 0.3333, 0.108], ["Ga", 0.3333, 0.6667, 0.108], ["Ga", 0.3333, 0.1667, 0.108], ["Ga", 0.5, 0.5, 0.108], ["Ga", 0.6667, 0.8333, 0.108], ["Ga", 0.5, 0.0, 0.108], ["Ga", 0.6667, 0.3333, 0.108], ["Ga", 0.8333, 0.6667, 0.108], ["Ga", 0.8333, 0.1667, 0.108], ["N", 0.1667, 0.6667, 0.1213], ["N", 0.3333, 1.0, 0.1213], ["N", 0.1667, 0.1667, 0.1213], ["N", 0.3333, 0.5, 0.1213], ["N", 0.5, 0.8333, 0.1213], ["N", 0.5, 0.3333, 0.1213], ["N", 0.6667, 0.6667, 0.1213], ["N", 0.8333, 1.0, 0.1213], ["N", 0.6667, 0.1667, 0.1213], ["N", 0.8333, 0.5, 0.1213], ["N", 0.0, 0.8333, 0.1213], ["N", 1.0, 0.3333, 0.1213], ["Ga", 0.1667, 0.6667, 0.162], ["Ga", 0.3333, 1.0, 0.162], ["Ga", 0.1667, 0.1667, 0.162], ["Ga", 0.3333, 0.5, 0.162], ["Ga", 0.5, 0.8333, 0.162], ["Ga", 0.5, 0.3333, 0.162], ["Ga", 0.6667, 0.6667, 0.162], ["Ga", 0.8333, 1.0, 0.162], ["Ga", 0.6667, 0.1667, 0.162], ["Ga", 0.8333, 0.5, 0.162], ["Ga", 0.0, 0.8333, 0.162], ["Ga", 1.0, 0.3333, 0.162], ["N", 0.0, 0.5, 0.1753], ["N", 0.1667, 0.8333, 0.1753], ["N", 0.0, 0.0, 0.1753], ["N", 0.1667, 0.3333, 0.1753], ["N", 0.3333, 0.6667, 0.1753], ["N", 0.3333, 0.1667, 0.1753], ["N", 0.5, 0.5, 0.1753], ["N", 0.6667, 0.8333, 0.1753], ["N", 0.5, 0.0, 0.1753], ["N", 0.6667, 0.3333, 0.1753], ["N", 0.8333, 0.6667, 0.1753], ["N", 0.8333, 0.1667, 0.1753], ["Ga", 0.0, 0.5, 0.216], ["Ga", 0.1667, 0.8333, 0.216], ["Ga", 0.0, 0.0, 0.216], ["Ga", 0.1667, 0.3333, 0.216], ["Ga", 0.3333, 0.6667, 0.216], ["Ga", 0.3333, 0.1667, 0.216], ["Ga", 0.5, 0.5, 0.216], ["Ga", 0.6667, 0.8333, 0.216], ["Ga", 0.5, 0.0, 0.216], ["Ga", 0.6667, 0.3333, 0.216], ["Ga", 0.8333, 0.6667, 0.216], ["Ga", 0.8333, 0.1667, 0.216], ["N", 0.1667, 0.6667, 0.2293], ["N", 0.3333, 1.0, 0.2293], ["N", 0.1667, 0.1667, 0.2293], ["N", 0.3333, 0.5, 0.2293], ["N", 0.5, 0.8333, 0.2293], ["N", 0.5, 0.3333, 0.2293], ["N", 0.6667, 0.6667, 0.2293], ["N", 0.8333, 1.0, 0.2293], ["N", 0.6667, 0.1667, 0.2293], ["N", 0.8333, 0.5, 0.2293], ["N", 0.0, 0.8333, 0.2293], ["N", 1.0, 0.3333, 0.2293], ["H", 0.3333, 1.0, 0.2506], ["H", 0.1667, 0.1667, 0.2506], ["H", 0.3333, 0.5, 0.2506], ["H", 0.5, 0.8333, 0.2506], ["H", 0.6667, 0.6667, 0.2506], ["H", 0.6667, 0.1667, 0.2506], ["H", 0.8333, 0.5, 0.2506], ["H", 0.0, 0.8333, 0.2506], ["H", 1.0, 0.3333, 0.2506], ["N", 0.1582, 0.2937, 0.8392], ["O", 0.525, 0.0256, 0.8655], ["Sn", 0.6648, 0.5072, 0.936], ["Sn", 0.1682, 0.0093, 0.6406], ["O", 0.3326, 0.0136, 0.9123], ["O", 0.8572, 0.8001, 0.6768], ["O", 0.0569, 0.8869, 0.7363], ["O", 0.6751, 0.4926, 0.6634], ["Sn", 0.328, 0.8704, 0.8864], ["O", 0.6312, 0.6285, 0.7398], ["O", 0.4897, 0.8544, 0.9075], ["O", 0.5873, 0.8017, 0.7711], ["Sn", 0.3355, 0.3955, 0.7485], ["O", 0.1654, 0.3268, 0.9621], ["Sn", 0.5179, 0.6824, 0.714], ["O", 0.0234, 0.6199, 0.801], ["O", 0.6265, 0.0136, 0.6718], ["O", 0.6783, 0.1773, 0.9133], ["O", 0.1276, 0.3009, 0.7605], ["O", 0.9899, 0.8306, 0.9158], ["O", 0.6672, 0.3329, 0.96], ["O", 0.3123, 0.1419, 0.865], ["O", 0.1517, 0.4579, 0.6708], ["N", 0.3208, 0.5555, 0.728], ["O", 0.3373, 0.6583, 0.9628], ["Sn", 0.1527, 0.639, 0.8331], ["N", 0.3199, 0.6339, 0.8155], ["Sn", 0.8194, 0.837, 0.935], ["O", 0.1187, 0.9502, 0.7928], ["O", 0.3536, 0.3193, 0.667], ["O", 0.8575, 0.197, 0.9614], ["Sn", 0.5325, 0.6268, 0.8833], ["O", 0.9915, 0.3327, 0.9144], ["N", 0.6742, 0.665, 0.9133], ["N", 0.4426, 0.0761, 0.7259], ["O", 0.0124, 0.0117, 0.622], ["N", 0.4531, 0.3574, 0.7205], ["O", 0.5388, 0.8778, 0.7205], ["Sn", 0.8267, 0.47, 0.6825], ["Sn", 0.0224, 0.6772, 0.9355], ["N", 0.1853, 0.9984, 0.6826], ["Hf", 0.2165, 0.0269, 0.8337], ["N", 0.7823, 0.3112, 0.8244], ["O", 0.5186, 0.9839, 0.622], ["Hf", 0.4955, 0.1528, 0.936], ["O", 0.8267, 0.0096, 0.9146], ["Sn", 0.0897, 0.1207, 0.7838], ["N", 0.642, 0.8271, 0.8661], ["Sn", 0.8272, 0.9106, 0.847], ["O", 0.0185, 0.956, 0.8475], ["Sn", 0.008, 0.7989, 0.6994], ["Sn", 0.4233, 0.801, 0.7902], ["O", 0.8228, 0.6733, 0.6196], ["Sn", 0.3874, 0.0884, 0.7687], ["O", 0.986, 0.5036, 0.9608], ["Hf", 0.1514, 0.553, 0.7078], ["O", 0.7419, 0.1317, 0.7533], ["O", 0.6466, 0.3009, 0.6188], ["Sn", 0.6611, 0.1568, 0.6425], ["Sn", 0.1647, 0.6955, 0.6463], ["O", 0.4522, 0.4985, 0.7832], ["O", 0.8515, 0.1313, 0.7037], ["Sn", 0.5862, 0.1421, 0.8295], ["N", 0.15, 0.839, 0.9607], ["Sn", 0.7518, 0.0015, 0.7827], ["Sn", 0.1576, 0.506, 0.8976], ["Sn", 0.278, 0.295, 0.8768], ["O", 0.4996, 0.4999, 0.6222], ["Hf", 0.5057, 0.3334, 0.6414], ["N", 0.1714, 0.187, 0.9134], ["O", 0.8371, 0.3143, 0.6627], ["Sn", 0.4852, 0.8335, 0.949], ["Sn", 0.3663, 0.1724, 0.6979], ["N", 0.3213, 0.7703, 0.6788], ["Hf", 0.7998, 0.4842, 0.8009], ["O", 0.5124, 0.1891, 0.6669], ["O", 0.8555, 0.6654, 0.7727], ["N", 0.2115, 0.2241, 0.8184], ["N", 0.1746, 0.343, 0.6235], ["O", 0.8385, 0.5045, 0.9186], ["Sn", 0.6555, 0.447, 0.7328], ["N", 0.0597, 0.4724, 0.8588], ["O", 0.0261, 0.5151, 0.6221], ["Sn", 0.3322, 0.3427, 0.9398], ["O", 0.3381, 0.1689, 0.62], ["O", 0.8336, 0.5882, 0.7153], ["Sn", 0.497, 0.8248, 0.6516], ["N", 0.4134, 0.1146, 0.8104], ["N", 0.0252, 0.6338, 0.6785], ["N", 0.334, 0.165, 0.9594], ["O", 0.649, 0.8135, 0.6252], ["O", 0.2276, 0.8404, 0.8476], ["O", 0.6891, 0.5621, 0.8147], ["Sn", 0.0013, 0.1729, 0.9366], ["Hf", 0.7178, 0.6931, 0.6489], ["Sn", 0.005, 0.3374, 0.64], ["O", 0.9216, 0.1499, 0.8038], ["O", 0.273, 0.1826, 0.7609], ["N", 0.9863, 0.001, 0.9584], ["O", 0.9936, 0.4057, 0.7262], ["Hf", 0.1615, 0.9958, 0.9364], ["O", 0.501, 0.3389, 0.9174], ["Hf", 0.6633, 0.1023, 0.7117], ["O", 0.781, 0.8568, 0.806], ["Sn", 0.9505, 0.2798, 0.8375], ["O", 0.9201, 0.0329, 0.7573], ["N", 0.3084, 0.8668, 0.7674], ["Sn", 0.9478, 0.2167, 0.7383], ["Sn", 0.836, 0.3366, 0.9372], ["N", 0.3309, 0.4829, 0.9046], ["O", 0.5904, 0.9848, 0.8064], ["O", 0.8327, 0.1777, 0.6204], ["N", 0.4551, 0.4622, 0.8556], ["Sn", 0.3503, 0.4585, 0.8209], ["O", 0.7027, 0.3102, 0.7098], ["O", 0.8209, 0.6669, 0.9609], ["Sn", 0.0724, 0.7782, 0.768], ["O", 0.8333, 0.0993, 0.8588], ["O", 0.3328, 0.6687, 0.6255], ["Hf", 0.6794, 0.6726, 0.7828], ["O", 0.1414, 0.7063, 0.7294], ["Sn", 0.3313, 0.4804, 0.65], ["Sn", 0.3413, 0.8625, 0.7196], ["N", 0.5147, 0.656, 0.6706], ["O", 0.5021, 0.487, 0.9624], ["N", 0.506, 0.0132, 0.962], ["O", 0.661, 0.8335, 0.9617], ["N", 0.1782, 0.8486, 0.6226], ["N", 0.1733, 0.6916, 0.9065], ["Sn", 0.6774, 0.0119, 0.8892], ["O", 0.6759, 0.3809, 0.7697]]}, "definitions": "The barrier for holes is the channel's valence edge less the insulator's, and that for electrons is the insulator's conduction edge less the channel's. By our own rule, the glass's valence edge passes over one filled level for every 20 anions, which in oxides usually puts it 0.2 to 0.7 eV under the highest, and with nitrogen can put it further. Its conduction edge passes over up to as many empty levels that are spread over fewer than ten atoms.", "notes_on_the_results": {"known_limit": "Against 12 measured cases on GaN and SiC, ten of this method's conduction edges were within about 0.8 eV, as often high as low. MgO's was about 3 eV too low, and that of an oxide of Al and Ti 1.5 eV too high. So a change in the barrier for electrons between insulators was no better than predicting none. "}, "run_times": ["r²SCAN and HSE06 on the channel's crystal (4 atoms): 11 s on 16 vCPUs (Intel Xeon).", "melt, quench and vibrations of the glass with PET-MAD, 6 runs (110 atoms): 2,010 to 2,147 s each on 4 vCPUs (AMD EPYC).", "r²SCAN relaxation of the glass in the DFT code, 6 runs (110 atoms): 217 to 1,774 s each on 16 vCPUs (AMD EPYC, Intel Xeon).", "levels of the glass in the DFT code, once with HSE06 and twice with dielectric-dependent PBE0, 6 runs (110 atoms): 431 to 950 s each on 16 vCPUs (AMD EPYC, Intel Xeon).", "melt and quench of the insulator on the channel with PET-MAD, 10 runs (299 atoms): 1,138 to 5,496 s each on 16 vCPUs (AMD EPYC, Intel Xeon).", "r²SCAN relaxation of the stack in the DFT code, 10 runs (389 atoms): 470 to 986 s each on 16 vCPUs (AMD EPYC, Intel Xeon)."]}